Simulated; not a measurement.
{"formula": "MgNi2Bi4", "space_group": "Cmcm", "property": "core-level shift in X-ray photoemission", "of": {"line": "Ni 2p", "reference": "NiAl, in space group 221"}, "method": {"name": "r²SCAN without spin–orbit coupling, with a core electron lifted to the Fermi level on one atom in a supercell of 70 atoms, and the valence electrons relaxed (ΔSCF). Our own script subtracts the reference crystal's result", "program": "VASP 6.6.1", "known_error": "In our tests on 43 lines of metals it missed the measured shifts by 0.3 eV on average, and Pd's and Pt's in intermetallics were about 0.6 too high."}, "notes": ["The sites of Ni are numbered as the structure lists them, and a value without a site is the mean over its atoms.", "A positive shift is a higher binding energy than the reference's. The initial-state part is from the level's depth in the ground state, and the screening part is positive where the hole is screened less well than in the reference. Satellites, vibrations and surfaces are left out.", "The level's depth is from the crystal's own cell, and the screening part from two runs of the supercell with the same settings, with the hole and without. There the hole's atom is a species of its own, and the others may have softer PAW files.", "The reference was calculated at its measured structure."], "values": {"binding_energy_from_the_fermi_level_eV": 852.5, "binding_energy_shift_eV": -0.3, "initial_state_part_eV": -0.21, "screening_part_eV": -0.09, "binding_energy_from_the_fermi_level_by_site_eV": {"Ni1": 852.5, "Ni2": 852.5}, "binding_energy_shift_by_site_eV": {"Ni1": -0.3, "Ni2": -0.3}, "initial_state_part_by_site_eV": {"Ni1": -0.2, "Ni2": -0.21}, "screening_part_by_site_eV": {"Ni1": -0.09, "Ni2": -0.09}, "counted_from": "the Fermi level", "reference_counted_from": "the Fermi level"}, "structure": {"cell": {"a": 3.997, "b": 13.25, "c": 12.659}, "sites": [["Mg", "4c", 0, 0.2032, 0.25], ["Ni", "4c", 0, 0.0106, 0.25], ["Ni", "4c", 0, 0.3957, 0.25], ["Bi", "8f", 0, 0.1581, 0.6191], ["Bi", "8f", 0, 0.4358, 0.6173]], "relaxed_in": "r²SCAN+rVV10", "starting_structure": "a calculated one from the Open Quantum Materials Database"}, "ground_state": {"method": "r²SCAN+rVV10", "program": "our DFT code", "energy_above_hull_meV_per_atom": 0, "magnetic_order": "none"}, "run_times": {"this_property": ["VASP, r²SCAN ground state with its core levels, 2 runs: 33 s (2 atoms, 8,788 k-points) and 9.6 min (14 atoms, 324 k-points) on 16 vCPUs.", "VASP, r²SCAN ΔSCF core-level binding energy from a ground state and a core-hole run, 3 runs: from 3.7 min (32 atoms, 4×4×4 k-mesh) to 32 min (70 atoms, 16 k-points) on 16 vCPUs, summing to 62 min.", "Together these used 19 vCPU-hours.", "Its runs, timed or not, include those on its reference."]}}